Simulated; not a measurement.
{"formula": "MnBO3", "space_group": "R-3", "property": "band gap and magnetic moments under pressure", "method": {"name": "r²SCAN+U (U = 1.7 eV on Mn), from cells of slightly less and more volume with the shape and atoms relaxed, at 0 K", "program": "dft", "known_error": "In our tests of r²SCAN on nine mostly stiff crystals without moments, the gap's dE/d ln V was on average 1.0 eV from the measured one and its dE/dP 7 meV per GPa, though a soft crystal's error per GPa can be many times that, and those tests say nothing of a magnet's slopes."}, "notes": ["The remaining notes are on the crystal's structure and ground state.", "In our tests on oxides of divalent Mn or Ni, the gap in r²SCAN with a U was mostly too narrow, by up to 1.8 eV.", "r²SCAN+U can choose the wrong magnetic order, or give one to a crystal that really has none."], "structure": {"cell": {"a": 4.635, "c": 14.778}, "sites": [["Mn", "3a", 0, 0, 0], ["Mn", "3b", 0, 0, 0.5], ["B", "6c", 0, 0, 0.2407], ["O", "18f", 0.0238, 0.308, 0.2434]], "relaxed_in": "r²SCAN+U (U = 1.7 eV on Mn)", "starting_structure": "a calculated one from the Open Quantum Materials Database"}, "values": {"gap_slope_with_pressure_meV_per_GPa": -20.4, "gap_slope_with_log_volume_eV": 3.16, "least_direct_gap_slope_with_log_volume_eV": 3.31, "log_moment_slope_with_log_volume": 0.17, "hydrostatic_bulk_modulus_GPa": 155}, "ground_state": {"method": "r²SCAN+U", "program": "dft", "energy_above_hull_meV_per_atom": 14, "band_gap_eV": 0.92, "magnetic_order": "ferromagnetic"}, "notes_on_the_results": {"notes": ["With 2% less and more volume (steps of 0.02 in ln V), and the shape and atoms relaxed, in the same magnetic order, the pressure changes by +3.25 and −2.94 GPa, which is a bulk modulus of 155 GPa. Each 1% of volume changes a by 0.21% and c by 0.58%.", "The r²SCAN+U gap changes by −64 meV when squeezed and by +62 meV when stretched, so dE/d ln V is 3.16 eV and dE/dP is −20.4 meV per GPa.", "The least direct gap changes by −67 meV when squeezed and by +66 meV when stretched, so its dE/d ln V is 3.31 eV and its dE/dP is −21.4 meV per GPa.", "The integral of the spin density's size, which is 0.85 μB per atom, changes by −0.33% when squeezed and by +0.35% when stretched, so d ln m/d ln V is 0.17. The net moment doesn't change.", "The remaining notes are on the crystal's structure and ground state.", "The crystal lies 14 meV per atom above another structure of this formula, one from the Materials Project in space group C2/c."]}, "run_times": {"this_property": ["r²SCAN+U relaxation in a fixed cell, 5 runs (10 atoms, 448 k-points, spin-polarised): from 9 s (1 step) to 15 s (5 steps) on 16 vCPUs (AMD EPYC), summing to 56 s.", "r²SCAN+U single point with band energies, 3 runs (10 atoms, 448 k-points, bands at 39 k-points, spin-polarised): 6 to 8 s each on 16 vCPUs (AMD EPYC), summing to 21 s.", "Together these used 21 vCPU-minutes."]}}